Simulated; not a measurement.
{"formula": "Nd2CdGe2", "space_group": "P4/mbm", "property": "electric field gradients and quadrupole couplings", "method": {"name": "r²SCAN", "program": "our DFT code", "known_error": "In our tests on 74 crystals, 83 quadrupole couplings of various elements lay typically 10% from the measured ones, and within 25% four times in five, though small ones can be far off."}, "notes": ["The gradients are for atoms at rest. Vzz is the tensor's principal value of largest size. A coupling is the size of eQVzz/h, for the isotope's tabulated quadrupole moment Q (Stone, IAEA, INDC(NDS)-0833, 2021).", "In our tests on five metals of lanthanides with 4f in the core, each relaxed in both codes, our DFT code's and VASP's gradients at atoms other than the lanthanide and Pt differed by up to a quarter, and small ones and their asymmetries by more.", "Any hyperfine field from the 4f moments of Nd is left out.", "The remaining notes are on the crystal's structure and ground state.", "Nd is calculated as trivalent, with its 4f electrons held in the core, so their moment and levels are left out. Its PAW file is pslibrary's, regenerated with an added f projector that was set by agreement with VASP."], "caution": "Some of these results are doubtful; see the notes after them.", "structure": {"cell": {"a": 7.492, "c": 4.344}, "sites": [["Nd", "4g", 0.1799, 0.6799, 0], ["Cd", "2b", 0, 0, 0.5], ["Ge", "4h", 0.3815, 0.8815, 0.5]], "relaxed_in": "r²SCAN", "starting_structure": "a calculated one from the Materials Project"}, "values": {"sites": {"Nd": {"Vzz_1e21_V_per_m2": null}, "Cd": {"Vzz_1e21_V_per_m2": -3.65, "asymmetry": 0.0}, "Ge": {"Vzz_1e21_V_per_m2": -11.2, "asymmetry": 0.31, "Vzz_axis": "along c", "isotope": "73Ge", "quadrupole_coupling_size_MHz": 53.3, "highest_NQR_line_MHz": 8.81}}}, "ground_state": {"method": "r²SCAN", "program": "our DFT code", "energy_above_hull_meV_per_atom": 0, "magnetic_order_without_4f_moments": "none"}, "notes_on_the_results": {"notes": ["In 10²¹ V/m², Vzz comes out as +7.08 (asymmetry 0.83) at Nd. That isn't given as a value, since the 4f electrons are frozen as a round shell, which leaves out their own gradient.", "By Löwdin's projections, Ge's p orbital along the axis of Vzz holds 1.17 electrons, and the two across it 1.02 each on average. These counts move charge from anions to cations, so they compare only between sites with like neighbours, and to about 0.03 electron. In our tests an imbalance of under 0.2 electron followed the gradient poorly.", "At Cd, a coarser mesh of k-points may change the gradient by up to a quarter, or by 0.04 × 10²¹ V/m² where it is small.", "Where the asymmetry is near 1, Vzz's sign and axis say little."]}, "run_times": {"this_property": ["Our DFT code, r²SCAN single point with electric field gradients (10 atoms, 1,620 k-points): 15 s on 16 vCPUs (AMD EPYC).", "Our DFT code, r²SCAN single point with electric field gradients (10 atoms, 720 k-points): 27 s on 4 vCPUs (AMD EPYC).", "Our DFT code, r²SCAN single point (10 atoms, 350 k-points): 24 s on 4 vCPUs (AMD EPYC).", "Together these used 7.4 vCPU-minutes."]}}